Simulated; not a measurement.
{"formula": "CaNiCu", "space_group": "Cm", "property": "orbital make-up of the electronic states", "method": {"name": "r²SCAN, with Löwdin's projections of the states", "program": "our DFT code", "known_error": "In our tests on 61 crystals, our DFT code and VASP agreed within 0.05 eV on a centre and 1 point on a share nine times in ten, but another choice of orbitals often changes a share by 10 to 60% of itself, and typically moves a centre by 0.1 eV, or by 0.3 for an early metal's d and 0.7 for a metal's p."}, "notes": ["Our DFT code projects the states on free atoms' orbitals, made orthogonal by Löwdin's method, and our own script averages over energy, so counts and shares are approximate.", "A shell's centre is the mean energy of the middle 80% of its filled states, over all its element's atoms, and its marks are the means around their 10% and 90% points. Its count includes its share of the bonds, so a formally empty shell has one too.", "Energies are from the Fermi level, and states are counted down to −12 eV. A shell may have gaps between its marks, so its centre is a mean and needn't be a level. Weight in a distant band can pull a mark far out, and the centre too.", "Densities of states are of both spins, and are converged to about 5%, except beside narrow peaks and in dips. Those at the Fermi level are averaged over about 0.1 eV, so beside a steep edge they take in its tail.", "The rest of the states lies in shells that aren't named, such as most elements' outer s, or in no orbital, as between the atoms. Most metals' empty p shells aren't projected on, so their neighbours' counts and shares take in part of that weight.", "The empty d shell of Ca is projected on for the shares, and not for the counts.", "The d shell of Ca is wide enough to take in part of the neighbours' states, so its weight at the Fermi level can be too high."], "caution": "The crystal's structure or ground state is in some doubt; see the notes after the results.", "values": {"filled_shells": {"Ni 3d": {"electrons_per_atom": 9.0, "centre_eV": -1.61, "lower_mark_eV": -3.0, "upper_mark_eV": -0.7}, "Cu 3d": {"electrons_per_atom": 9.8, "centre_eV": -3.15, "lower_mark_eV": -4.0, "upper_mark_eV": -2.0}}, "states_at_the_fermi_level_per_eV_per_atom": 0.51, "mean_states_per_eV_per_atom_in_ranges_from_the_fermi_level": {"−1.5 to 0 eV": 1.25, "−0.3 to 0 eV": 0.48, "0 to 0.3 eV": 0.57, "0 to 1.5 eV": 0.55}, "shares_at_the_fermi_level_percent": {"Ni 3d": 46, "Ca 3d": 15, "Cu 3d": 7, "the rest": 32}, "states_at_the_fermi_level_per_eV_per_atom_of_its_element": {"Ca 3d": 0.23, "Ni 3d": 0.7, "Cu 3d": 0.11}}, "structure": {"cell": {"a": 10.328, "b": 4.039, "c": 5.593, "beta": 110.31}, "sites": [["Ca", "2a", 0, 0, 0], ["Ca", "2a", 0.2176, 0, 0.6113], ["Ni", "2a", 0.3128, 0, 0.1786], ["Ni", "2a", 0.71, 0, 0.991], ["Cu", "2a", 0.506, 0, 0.5954], ["Cu", "2a", 0.8856, 0, 0.4108]], "relaxed_in": "r²SCAN", "starting_structure": "a calculated one from the Alexandria database"}, "ground_state": {"method": "r²SCAN", "program": "our DFT code", "energy_above_hull_meV_per_atom": 53, "magnetic_order": "none"}, "notes_on_the_results": {"notes": ["Within 1.5 eV of the Fermi level the density of states, per eV and atom and averaged over about 0.1 eV, is highest (2.25) at −1.40 eV. It stays above half of that from −2.23 to −0.68 eV, which reaches beyond those 1.5 eV. Within 1.5 eV of the Fermi level it is lowest (0.44) at −0.10 eV.", "The remaining notes are on the crystal's structure and ground state.", "Another structure of this formula, one from OQMD in space group Imma, lies 46 meV per atom below the crystal."]}, "run_times": {"this_property": ["Our DFT code, r²SCAN single point with density of states, 2 runs (6 atoms, 700 k-points, 4,212-point k-mesh for the density of states): 87 to 95 s each on 16 vCPUs (Intel Xeon).", "Of these, the runs added for the analysis of the shells (methods run: r²SCAN) used 25 vCPU-minutes.", "Of these, the runs added for the analysis of the Fermi level (methods run: r²SCAN) used 23 vCPU-minutes.", "A calculation may also rest on runs that weren't added for it."]}}